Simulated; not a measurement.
{"formula": "ZnAl10O16", "space_group": "R3m", "property": "piezoelectric response", "method": {"name": "r²SCAN, from the Berry phases and stresses of strained cells, the Born charges and the vibrations at Γ, at 0 K", "program": "dft", "known_error": "In our tests of r²SCAN on three crystals like wurtzite, d₃₃ was 2 to 20% from the measured one, and a soft crystal's coefficients, or those whose electrons' and atoms' parts largely cancel, can be much further off."}, "notes": ["But for a few atoms, the crystal's cell is nearly 2 copies of a smaller one. The smaller cell's bands and phonon branches are folded into this one's zone, so a gap may be direct, or a state or mode lie at Γ, only by that folding.", "The coefficients are the independent ones of one domain, in Voigt's notation, with x along a and y in the plane of a and b. e is for a held strain, and d for a free crystal.", "The remaining notes are on the crystal's structure and ground state.", "The gap in r²SCAN is typically 20 to 30% too narrow, by our tests."], "values": {"largest_longitudinal_e_C_per_m2": 0.19, "largest_longitudinal_d_pC_per_N": 0.6, "largest_shear_d_pC_per_N": 1.2, "size_of_hydrostatic_d_pC_per_N": 0.1, "largest_longitudinal_g_mV_m_per_N": 8.4, "largest_thickness_coupling_k2_percent": 0.1, "largest_shear_thickness_coupling_k2_percent": 0.3, "largest_clamped_film_e31f_C_per_m2": 0.17, "largest_harvesting_figure_GPa": 0.4, "e_C_per_m2": {"e15": 0.11, "e22": 0.15, "e31": 0.02, "e33": -0.07}, "d_pC_per_N": {"d15": 0.9, "d22": 0.4, "d31": 0.1, "d33": -0.2}, "elastic_constants_GPa": {"C11": 421, "C12": 132, "C13": 105, "C33": 388, "C44": 89.9, "C14": -37.2}}, "structure": {"cell": {"a": 5.656, "c": 27.116}, "sites": [["Zn", "3a", 0, 0, 0.0002], ["Al", "3a", 0, 0, 0.1185], ["Al", "3a", 0, 0, 0.3118], ["Al", "3a", 0, 0, 0.5001], ["Al", "3a", 0, 0, 0.6213], ["Al", "9b", 0.1615, 0.8385, 0.8895], ["Al", "9b", 0.1686, 0.8314, 0.3968], ["O", "3a", 0, 0, 0.1874], ["O", "3a", 0, 0, 0.4344], ["O", "3a", 0, 0, 0.6878], ["O", "3a", 0, 0, 0.9273], ["O", "9b", 0.1542, 0.8458, 0.2676], ["O", "9b", 0.165, 0.835, 0.7629], ["O", "9b", 0.166, 0.834, 0.5237], ["O", "9b", 0.1875, 0.8125, 0.0217]], "relaxed_in": "r²SCAN", "starting_structure": "a calculated one from the Materials Project"}, "ground_state": {"method": "r²SCAN", "program": "dft", "energy_above_hull_meV_per_atom": 29, "magnetic_order": "none"}, "notes_on_the_results": {"notes": ["The longitudinal e is largest in size along (x, y, z) = (0.00, 0.94, 0.33), at +0.19 C/m². Of that, −0.02 comes from the electrons with the atoms held, and +0.21 from the atoms' shifts, to which the vibration at 244 cm⁻¹ (58% Al, 30% O and 12% Zn, by kinetic energy) gives +0.14.", "A plate's most nearly longitudinal thickness vibration has a coupling k² of up to 0.1%, with the plate's normal along (x, y, z) = (0.00, 0.94, 0.35). Along it, the static permittivity with the cell held is 8.4, and the stiffness against stretching is 434 GPa. A shear thickness vibration's k² is up to 0.3%, with the normal along a. Its motion is along (x, y, z) = (0.00, 0.89, −0.45), with an e of 0.18 C/m² in size and a stiffness at zero field of 163 GPa. The static permittivity along that normal is 8.4.", "In a film that its substrate holds in the plane, the transverse coefficient e₃₁,f, which is the charge on its faces for a stretch in the plane, is up to 0.17 C/m² in size, with the film's normal along (x, y, z) = (0.00, 0.93, 0.37). With that normal, e₃₁,f is −0.17 C/m² for a stretch along (x, y, z) = (1.00, 0.00, 0.00), against −0.14 for one across that. Of the −0.17, +0.01 comes from the electrons with the atoms held, and −0.18 from the atoms' shifts, to which the vibration at 244 cm⁻¹ (58% Al, 30% O and 12% Zn, by kinetic energy) gives −0.12. The harvesting figure e₃₁,f²/ε is up to 0.4 GPa, with the normal along (x, y, z) = (0.00, 0.93, 0.37), where the film's relative permittivity is 8.4.", "In size, the largest longitudinal d is 0.6 pC/N, along (x, y, z) = (0.00, 0.92, 0.39). The largest voltage coefficient g of a plate with electrodes on its faces, which is d over the free crystal's permittivity, both along its normal, is 8.4 mV m/N, along (x, y, z) = (0.00, 0.92, 0.39). The largest shear coefficient of any cut is 1.2 pC/N in size, with the field along a, and the shear in a plane that contains the field. The hydrostatic coefficient, which is the polarisation that an equal pressure on all sides gives, is 0.1 pC/N in size. For a field along the polar axis, in whichever sense gives the larger result, the least of the three principal strain coefficients is −0.1 pC/N. That is no further from zero than its error of 0.8 pC/N, so its sign isn't settled."]}, "run_times": {"this_property": ["r²SCAN DFPT Γ-point phonons, permittivity and Born charges with their ground state (27 atoms, 32 k-points, 32-point k-mesh for the density and further k-points of its own for the field's response): 43 s on 16 vCPUs (AMD EPYC).", "r²SCAN single point with Berry-phase polarisation (27 atoms, 5×5×5 k-mesh): 47 s on 4 vCPUs (AMD EPYC).", "r²SCAN single point with Berry-phase polarisation, 4 runs (27 atoms, 5×5×5 k-mesh): 26 to 31 s each on 16 vCPUs (AMD EPYC), summing to 1.9 min.", "Together these used 44 vCPU-minutes."]}}